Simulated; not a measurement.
{"formula": "Cs2Rb2RuO4", "space_group": "C2/m", "property": "magnetic ground state among collinear orders", "method": {"name": "r²SCAN", "program": "dft", "known_error": "On insulators without a U in our tests, it told rightly whether a magnet has a net moment or is an antiferromagnet in 124 of 135, missed measured ordered moments by 0.4 μB on average, and gave an order to 9 of 22 that really have none. Its competing phases and elements may have used any of our builds. Put on one zero, their energies agreed within 0.13 meV per atom in nine of ten, but about one magnetic run in fifty ended in another state."}, "notes": ["The moments are spins alone, and a site's is that within a sphere whose radius is about 0.4 of its atom's shortest bond. That holds only a third to three quarters of a 4d or 5d ion's spin."], "caution": "Some of these results are doubtful; see the notes after them.", "values": {"magnetic_order": "antiferromagnetic", "kind_of_order_is_decided_in_this_method": false, "net_moment_μB_per_formula_unit": 0.0, "site_moments_μB": {"Ru": [1.0, -1.0], "O": [0.13, -0.13]}, "list_of_orders": [{"order": "the ground state's order (spins opposed in half of the Ru–Ru pairs at 6.11 Å and all at 6.38 Å)", "energy_meV_per_magnetic_atom": -0.5}, {"order": "spins opposed in none of the Ru–Ru pairs at 6.11 Å and all at 6.38 Å", "energy_meV_per_magnetic_atom": -0.3}, {"order": "spins opposed in half of the Ru–Ru pairs at 6.11 Å and none at 6.38 Å", "energy_meV_per_magnetic_atom": -0.1}, {"order": "parallel spins", "energy_meV_per_magnetic_atom": 0}, {"order": "spins opposed in all of the Ru–Ru pairs at 6.11 Å and all at 6.38 Å", "energy_meV_per_magnetic_atom": 0.5}]}, "structure": {"cell": {"a": 10.292, "b": 6.605, "c": 6.384, "beta": 109.37}, "sites": [["Cs", "4i", 0.3848, 0, 0.1671], ["Rb", "4i", 0.1919, 0, 0.5867], ["Ru", "2a", 0, 0, 0], ["O", "8j", 0.1077, 0.2026, 0.1895]], "relaxed_in": "r²SCAN", "starting_structure": "a calculated one, made by putting other elements into a structure from the Materials Project or the Crystallography Open Database and relaxing it with the learned potential PET-OMat"}, "ground_state": {"method": "r²SCAN", "program": "dft", "energy_above_hull_meV_per_atom": 0}, "notes_on_the_results": {"notes": ["By their coarse meshes of k-points, the list's energies can be several meV off.", "The magnetic order is undecided, since the lowest states are too close to rank with confidence. One of them has a net moment of 2.0 μB per formula unit, and the values are for another. Spins are opposed in half of the Ru–Ru pairs at 6.11 Å and in all at 6.38 Å. The spins form alternating (1 1 −1) layers, 4.5 Å apart. With its spins parallel, the net moment is 2.00 μB per formula unit, which counts the spin outside the spheres too.", "This is the lowest state found from seven collinear starts. The list's distances and energies, per Ru, are from rougher runs with fewer k-points, on the structure relaxed from parallel spins. With the full k-points, and relaxed only where that promised a gain, this state lies 0.5 meV per Ru below parallel spins. Relaxing this order promised next to no gain, so its structure is the one to which the parallel start relaxed. The gap depends on the order: in r²SCAN and on the same k-points, another state, with a net moment of 2.0 μB per formula unit, has a gap that is 0.11 eV narrower. In the rougher runs, an opposed order at +1.0 meV per Ru has a gap in r²SCAN that is 0.19 eV wider than parallel spins'. The list leaves out further states, from +1.0 up.", "Without a U, the gap in r²SCAN of a compound with moments on an open d shell can be several times too narrow.", "The ground state leaves out spin–orbit coupling, which is strong on Ru, and can change or remove the moments, and with them the order and any gap."]}}